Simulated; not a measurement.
{"material": "amorphous SiO₂/largely crystalline HfO₂ with an oxide layer of 75% B and 25% Ag", "family": "dipole layers between amorphous silica and largely crystalline hafnia", "design": {"dopant": "Ag", "codopant": "B", "share": 75}, "added_cations_1e14_per_cm2": {"Ag": 1.81, "B": 5.44}, "method": "Learned potentials made this structure. NEP89 quenched the two films, and PET-MAD relaxed them, and then, with every mass set to 25 u, melted the middle of the stack at 5000 K, held it at 3200 K for 4.5 ps, cooled it to 1400 K in 9 ps and then to 100 K, and relaxed it. r²SCAN at 500 eV (PAW, Γ point, dipole correction) then relaxed it for up to 12 steps, towards 0.12 eV/Å. Atoms tagged 0 stayed where the potentials put them, and those tagged 2 moved as one body. The undoped stacks' and crystalline oxides' values were calculated beforehand in the DFT code, with the same PAW files. A threshold shift is the vacuum step of a blank, which is the same stack with a layer of HfO₂, less this stack's.", "check_against_measurements": "This method missed its check: for six elements, differences between mean shifts were 0.32 V off, where 0.25 was allowed and predicting no change gives 0.44. That supports a large change's direction, and not its size. The other quantities are unchecked. No measured shift was compared for Ag. No measured shift was compared for B.", "limits": "There is no silicon channel, gate metal or fixed charge, and the layer was put at the interface by hand. The potentials have no explicit long-range electrostatics. PET-MAD's energies favour large dipoles more than r²SCAN's do, so it probably exaggerates differences between layers. The slab's free faces can set its gap. The melt's height is fixed by an assumed volume for each oxide, which the added thickness mostly repeats.", "note": "This is one small glass. Its step scatters from glass to glass by 0.6 to 1.2 V, depending on the layer, so only the mean of many is a prediction. A state's shares are as the DFT code divides it among the atoms, and another division would give other shares.", "zero_of_the_shifts": "The blank only adds HfO₂ to HfO₂, which should shift nothing, yet its vacuum step lies 0.26 ± 0.05 V from that of the stack with no layer, for an unknown cause. So the zero of these shifts is unsure by about that much, and those from the blank were mostly more negative than the measured ones.", "threshold_shift_of_all_cells_V": {"mean": -0.613, "standard_error": 0.095, "cells": 127, "mean_from_the_stack_with_no_layer": -0.352}, "r2SCAN": {"vacuum_step_hafnia_less_silica_eV": 1.75, "slab_gap_eV": 1.068, "highest_filled_state_shares": {"Si": 0.0, "O": 0.42, "Hf": 0.04, "Ag": 0.53, "B": 0.0}, "lowest_empty_state_shares": {"Si": 0.08, "O": 0.47, "Hf": 0.0, "Ag": 0.44, "B": 0.01}, "threshold_shift_V": -2.911, "largest_force_left_eV_per_angstrom": 0.087, "dopants": {"Ag": {"effective_coordination_number": 5.53, "oxygen_bond_angstrom": 2.509, "share_of_its_oxygens_on_Si": 0.69, "share_of_its_oxygens_on_Hf": 0.31}, "B": {"effective_coordination_number": 2.96, "oxygen_bond_angstrom": 1.369, "share_of_its_oxygens_on_Si": 0.82, "share_of_its_oxygens_on_Hf": 0.12}}, "Si_O_Si_bridges": 39, "oxygens_on_one_Si": 18, "O_O_bonds": 0}, "structure_from_the_learned_potentials": {"cell_angstrom": [10.5, 10.5, 29.0], "elements": "Si Si O O Si O Si O Si Si O O O O O O Si O O Si O O Si O O O O O Si O O O O Si O O Si Si O O Si O Si Si O O Si Si O O O O O O Si O O O O O O O Si O O Si O Si Si O O Si O O O O O O Hf O Hf O O O Hf O O O O O O O Hf O O Hf O O O Hf O Hf Hf Hf Hf O Hf O Hf Hf O Hf O O O O O Hf O O Hf Hf O O Hf Hf O O O O O O O O O Hf Hf O O O Hf O Hf Hf Ag B O O O O Ag O B O B O O B B B O O", "tags": "010100001110000111011110010011111110011000011100010101100011100111101110222111122111211111221222111121221221211221212112212121111211122211211112111111111111111111", "positions_angstrom": [[4.026, 0.804, 6.217], [7.565, 7.609, 13.698], [7.85, 9.579, 5.371], [8.345, 6.845, 9.758], [6.425, 9.243, 6.128], [7.815, 1.216, 8.584], [9.622, 6.257, 6.046], [5.628, 2.714, 8.864], [4.887, 7.743, 10.761], [2.996, 2.527, 10.785], [2.031, 7.979, 11.466], [0.784, 2.546, 5.526], [5.471, 4.987, 5.577], [0.204, 5.222, 5.345], [9.85, 6.064, 7.665], [6.066, 7.789, 9.673], [6.692, 1.852, 9.687], [10.242, 8.581, 10.839], [6.724, 6.075, 7.638], [6.852, 6.469, 9.182], [10.195, 4.25, 9.695], [3.836, 3.793, 10.25], [9.772, 4.111, 11.305], [9.876, 7.841, 5.699], [8.093, 5.905, 5.536], [4.506, 9.216, 11.287], [2.8, 4.302, 5.465], [1.184, 4.244, 7.538], [8.694, 8.167, 10.715], [6.024, 0.558, 10.34], [1.354, 6.25, 9.446], [2.178, 1.951, 9.459], [6.24, 3.083, 14.798], [4.903, 4.129, 9.106], [6.024, 5.153, 9.713], [3.598, 0.368, 7.75], [8.024, 10.09, 8.494], [2.361, 6.642, 10.662], [5.28, 6.785, 11.996], [4.524, 2.376, 6.061], [1.084, 0.961, 5.829], [5.212, 10.276, 5.744], [9.383, 9.387, 5.94], [1.065, 0.124, 13.881], [8.318, 4.735, 11.627], [3.834, 1.329, 11.454], [1.238, 4.073, 5.926], [2.177, 0.593, 8.539], [4.113, 4.438, 7.718], [5.752, 0.346, 12.991], [6.049, 7.687, 5.73], [2.591, 5.483, 11.759], [2.629, 0.649, 5.348], [8.158, 9.517, 9.971], [7.462, 2.087, 15.057], [6.734, 9.429, 7.73], [9.28, 9.691, 7.546], [1.032, 0.646, 7.417], [9.801, 2.554, 11.828], [0.375, 4.912, 12.172], [1.721, 9.938, 9.618], [10.432, 10.447, 5.247], [4.257, 4.004, 6.16], [10.453, 9.535, 14.271], [7.213, 2.804, 10.882], [1.192, 9.289, 11.058], [1.358, 10.364, 12.239], [0.467, 5.274, 8.558], [5.019, 0.222, 11.567], [8.006, 7.891, 12.136], [3.736, 6.991, 9.909], [6.55, 6.152, 6.043], [5.46, 9.852, 22.941], [7.926, 8.433, 21.598], [2.91, 9.976, 23.054], [8.022, 2.2, 16.576], [3.539, 8.314, 17.023], [0.165, 1.312, 21.029], [2.668, 2.987, 17.799], [10.433, 10.004, 23.097], [9.762, 1.43, 22.744], [6.051, 4.498, 12.211], [0.19, 8.358, 21.072], [7.062, 0.486, 14.947], [9.529, 4.767, 22.611], [0.947, 9.112, 17.081], [6.59, 8.86, 14.046], [6.689, 6.259, 19.506], [4.139, 6.021, 15.141], [4.007, 3.06, 19.344], [3.021, 6.634, 22.982], [7.95, 4.581, 21.427], [5.077, 1.25, 18.988], [0.525, 3.092, 22.89], [8.394, 6.459, 23.072], [6.681, 10.038, 21.371], [3.95, 1.447, 17.206], [1.361, 1.401, 17.413], [5.368, 4.856, 20.982], [10.429, 8.056, 15.583], [5.489, 1.377, 21.135], [4.944, 8.243, 18.685], [4.165, 8.316, 22.492], [1.855, 3.088, 21.365], [0.021, 1.21, 18.941], [2.678, 8.343, 21.078], [1.566, 10.039, 21.448], [1.214, 3.111, 19.348], [4.217, 1.13, 22.745], [2.657, 10.22, 16.988], [0.204, 4.865, 20.964], [9.587, 8.108, 22.649], [0.334, 6.519, 22.953], [5.352, 8.306, 20.79], [2.755, 4.881, 21.137], [1.324, 10.079, 19.441], [5.742, 1.82, 23.753], [5.348, 4.733, 18.884], [9.318, 10.151, 18.881], [8.612, 3.039, 23.453], [6.891, 6.408, 21.554], [0.206, 5.094, 18.831], [8.0, 0.949, 22.023], [1.33, 6.757, 19.198], [4.284, 5.017, 22.646], [7.99, 6.599, 17.946], [2.288, 0.072, 14.935], [6.665, 6.179, 13.771], [4.162, 6.326, 18.559], [3.441, 3.094, 22.815], [3.966, 10.052, 18.774], [6.476, 10.332, 19.386], [1.383, 6.8, 15.566], [5.513, 6.846, 22.928], [2.695, 1.225, 21.223], [1.648, 6.543, 21.383], [5.543, 4.761, 15.611], [6.558, 2.739, 18.444], [5.973, 4.372, 23.432], [8.568, 2.381, 13.87], [2.947, 6.352, 16.681], [9.256, 8.014, 17.217], [10.493, 8.485, 18.868], [6.802, 2.886, 22.513], [10.092, 1.772, 9.443], [7.851, 2.525, 17.936], [8.95, 2.492, 18.714], [8.77, 7.319, 14.658], [4.227, 4.207, 16.996], [6.505, 8.089, 17.558], [7.662, 10.032, 17.253], [9.299, 6.812, 19.472], [7.156, 4.002, 11.578], [9.3, 5.127, 17.505], [6.466, 10.212, 13.984], [1.724, 4.759, 17.412], [6.58, 5.241, 17.167], [5.971, 5.816, 12.629], [1.68, 4.518, 11.997], [9.739, 2.142, 13.207], [1.986, 3.184, 11.865], [0.311, 1.592, 13.802]]}, "structure_after_r2SCAN": {"cell_angstrom": [10.5, 10.5, 29.0], "elements": "Si Si O O Si O Si O Si Si O O O O O O Si O O Si O O Si O O O O O Si O O O O Si O O Si Si O O Si O Si Si O O Si Si O O O O O O Si O O O O O O O Si O O Si O Si Si O O Si O O O O O O Hf O Hf O O O Hf O O O O O O O Hf O O Hf O O O Hf O Hf Hf Hf Hf O Hf O Hf Hf O Hf O O O O O Hf O O Hf Hf O O Hf Hf O O O O O O O O O Hf Hf O O O Hf O Hf Hf Ag B O O O O Ag O B O B O O B B B O O", "tags": "010100001110000111011110010011111110011000011100010101100011100111101110222111122111211111221222111121221221211221212112212121111211122211211112111111111111111111", "positions_angstrom": [[4.026, 0.804, 6.217], [7.598, 7.541, 13.603], [7.85, 9.579, 5.371], [8.342, 6.84, 9.695], [6.425, 9.243, 6.128], [7.815, 1.216, 8.584], [9.622, 6.257, 6.046], [5.628, 2.714, 8.864], [4.861, 7.739, 10.707], [2.986, 2.51, 10.808], [2.043, 7.96, 11.46], [0.784, 2.546, 5.526], [5.471, 4.987, 5.577], [0.204, 5.222, 5.345], [9.85, 6.064, 7.665], [6.055, 7.788, 9.637], [6.685, 1.826, 9.669], [10.282, 8.512, 10.718], [6.724, 6.075, 7.638], [6.839, 6.46, 9.176], [10.178, 4.282, 9.651], [3.797, 3.776, 10.225], [9.753, 4.116, 11.226], [9.876, 7.841, 5.699], [8.093, 5.905, 5.536], [4.436, 9.213, 11.174], [2.8, 4.302, 5.465], [1.184, 4.244, 7.538], [8.724, 8.136, 10.656], [5.991, 0.515, 10.26], [1.356, 6.256, 9.431], [2.164, 1.902, 9.502], [6.163, 2.944, 14.514], [4.887, 4.116, 9.111], [6.007, 5.148, 9.693], [3.598, 0.368, 7.75], [8.024, 10.09, 8.494], [2.36, 6.616, 10.656], [5.256, 6.789, 11.933], [4.524, 2.376, 6.061], [1.084, 0.961, 5.829], [5.212, 10.276, 5.744], [9.383, 9.387, 5.94], [1.048, 0.11, 13.711], [8.281, 4.698, 11.553], [3.861, 1.334, 11.453], [1.238, 4.073, 5.926], [2.177, 0.593, 8.539], [4.113, 4.438, 7.718], [5.782, 0.236, 12.887], [6.049, 7.687, 5.73], [2.565, 5.461, 11.749], [2.629, 0.649, 5.348], [8.197, 9.53, 9.971], [7.449, 2.071, 14.841], [6.734, 9.429, 7.73], [9.28, 9.691, 7.546], [1.032, 0.646, 7.417], [9.821, 2.548, 11.707], [0.34, 4.886, 12.14], [1.744, 9.845, 9.512], [10.432, 10.447, 5.247], [4.257, 4.004, 6.16], [10.417, 9.481, 13.903], [7.173, 2.743, 10.898], [1.216, 9.242, 10.972], [1.325, 10.45, 12.015], [0.467, 5.274, 8.558], [5.002, 0.187, 11.504], [8.01, 7.867, 12.042], [3.72, 6.954, 9.87], [6.55, 6.152, 6.043], [5.522, 9.954, 22.518], [7.988, 8.534, 21.175], [2.972, 10.077, 22.631], [8.048, 2.282, 16.31], [3.541, 8.326, 16.689], [0.242, 1.372, 20.609], [2.656, 3.028, 17.404], [10.495, 10.105, 22.674], [9.824, 1.531, 22.321], [5.995, 4.477, 12.133], [0.255, 8.468, 20.643], [7.198, 0.442, 14.735], [9.591, 4.868, 22.188], [0.962, 9.058, 16.718], [6.638, 8.787, 13.967], [6.644, 6.387, 19.07], [4.196, 5.991, 14.733], [3.989, 3.125, 18.961], [3.084, 6.735, 22.558], [8.012, 4.683, 21.004], [5.1, 1.295, 18.636], [0.587, 3.194, 22.467], [8.457, 6.56, 22.649], [6.744, 10.139, 20.948], [3.914, 1.442, 16.899], [1.309, 1.483, 16.987], [5.447, 4.896, 20.568], [10.496, 8.031, 15.263], [5.552, 1.478, 20.712], [5.01, 8.181, 18.286], [4.227, 8.417, 22.069], [1.917, 3.19, 20.942], [0.018, 1.321, 18.545], [2.74, 8.444, 20.655], [1.628, 10.14, 21.024], [1.22, 3.184, 18.933], [4.279, 1.231, 22.322], [2.633, 10.213, 16.913], [0.275, 4.957, 20.547], [9.649, 8.21, 22.226], [0.397, 6.62, 22.53], [5.426, 8.405, 20.369], [2.817, 4.982, 20.714], [1.457, 10.179, 18.931], [5.804, 1.921, 23.329], [5.361, 4.75, 18.517], [9.385, 10.225, 18.558], [8.674, 3.14, 23.03], [6.953, 6.509, 21.131], [0.241, 5.158, 18.432], [8.063, 1.05, 21.6], [1.35, 6.836, 18.777], [4.346, 5.118, 22.223], [8.007, 6.629, 17.542], [2.284, 0.027, 14.691], [6.7, 6.128, 13.634], [4.159, 6.307, 18.136], [3.503, 3.195, 22.392], [4.08, 10.035, 18.46], [6.583, 10.484, 18.966], [1.455, 6.805, 15.098], [5.575, 6.947, 22.505], [2.757, 1.326, 20.8], [1.71, 6.644, 20.96], [5.551, 4.693, 15.275], [6.555, 2.832, 18.121], [6.035, 4.473, 23.009], [8.538, 2.438, 13.665], [2.988, 6.379, 16.264], [9.252, 8.079, 16.858], [10.492, 8.526, 18.496], [6.864, 2.988, 22.09], [10.165, 1.106, 10.052], [7.853, 2.622, 17.661], [8.948, 2.622, 18.441], [8.839, 7.155, 14.455], [4.237, 4.17, 16.607], [6.509, 8.087, 17.076], [7.705, 10.066, 16.959], [9.29, 6.852, 19.095], [7.122, 3.96, 11.554], [9.35, 5.19, 17.087], [6.531, 10.133, 13.868], [1.759, 4.827, 17.011], [6.611, 5.234, 16.777], [5.934, 5.802, 12.547], [1.65, 4.498, 11.994], [9.721, 2.143, 13.099], [1.983, 3.168, 11.887], [0.258, 1.562, 13.695]]}, "run_times": ["melt and quench of 2 cells with the learned potential PET-MAD, 64 runs (162 atoms): 2,825 to 5,617 s each on 4 vCPUs (AMD EPYC, Intel Xeon).", "r²SCAN relaxation, 127 runs (162 atoms): 125 to 1,172 s each on 16 vCPUs (AMD EPYC, Intel Xeon).", "HSE06 single point, 4 runs (162 atoms): 470 to 717 s each on 16 vCPUs (AMD EPYC, Intel Xeon)."]}